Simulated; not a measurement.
{"molecule": "HfCl3(NMe2)", "what": "How trichloro(dimethylamido)hafnium ionises, takes up an electron and breaks into ions, in the gas", "formula": "C2H6Cl3HfN", "ligands": {"NMe2": "dimethylamido"}, "about": "Each species is calculated as one molecule in vacuum, in its lowest form found. Molecules are chosen to fill series, and some have never been made.", "series": ["The ions of MCl3(NMe2), in the gas", "The ions of Hf(NMe2)X3, in the gas", "The ions of HfCl3X, in the gas", "The ions of HfClₙ(NMe2), in the gas", "The ions of HfCl₄₋ₙ(NMe2)ₙ, in the gas", "Ions by the loss of Cl from MCl3(NMe2), in the gas", "Ions by the loss of X from Hf(NMe2)X3, in the gas", "Ions by the loss of Cl from HfCl3X, in the gas", "Ions by the loss of Cl from HfClₙ(NMe2), in the gas", "Ions by the loss of Cl from HfCl₄₋ₙ(NMe2)ₙ, in the gas", "Ions by the loss of NMe2 from MCl3(NMe2), in the gas", "Ions by the loss of NMe2 from Hf(NMe2)X3, in the gas", "Ions by the loss of X from HfCl3X, in the gas", "Ions by the loss of NMe2 from HfClₙ(NMe2), in the gas", "Ions by the loss of NMe2 from HfCl₄₋ₙ(NMe2)ₙ, in the gas"], "method": {"program": "PySCF 2.15.1, with density fitting. Our own code converges most of its orbitals, by direct minimisation, moves the atoms, and does some of its sums in a faster order.", "structures": "Relaxed in ωB97X-D3(BJ) and def2-TZVP (def2-SVP on C and H past 12 atoms), with core potentials beyond Kr, and with diffuse s and p functions for an anion. Differences of its forces gave the harmonic vibrations. Hirshfeld's charges and spins rest on spherical, spin-restricted Hartree–Fock atoms in their ground configurations, with fractional fillings.", "search": "A neutral's shapes, conformers and spins were searched with the learned potential OrbMol-v2, and then with DFT. Each ion was relaxed in its likely spins, first in def2-SVP, from the neutral's structure, from forms that the potential proposed and, with up to 8 atoms, from stretched and bent ones. NMe2⁺ also started with a hydrogen moved on to the radical's N, O or S. An ion is given in the lowest form that any start reached, even if its bonds changed. Other isomers weren't searched for, and may lie lower.", "energies": "Differences of single points on those structures, with all electrons and scalar relativity (X2C), in x2c-TZVPPall with diffuse s, p and d functions (on H, x2c-TZVPall with a diffuse s). Each electronic state is the lowest found in ωB97X-D3(BJ), and the other methods start from it. Open shells are unrestricted, and so is a singlet where that was found to lower it. The main method is ωB97M-V, whose VV10 term is added after convergence, and B2GP-PLYP is a double hybrid. Each species has the spin that is lowest in ωB97M-V, unless all three other functionals put another lower. PBE0, and r²SCAN more so, tend to spread a hole or an extra electron too widely, which makes such ions too stable. An anion counts only if it holds its electron, in ωB97M-V and at its own structure, since the energy of one that doesn't depends on the basis.", "CCSD(T)": "On BHandHLYP's determinant of the same state, in x2c-QZVPPall with diffuse s to f functions (on H, x2c-TZVPPall with diffuse s and p). The empty orbitals are cut to the natural ones with fillings over about 10⁻⁴, and MP2 adds the rest. The valence is correlated, with the outer core of groups 1 to 12 and the filled d shell of groups 13 and 14. It isn't extrapolated to a complete basis.", "shared_terms": "Every method's value includes the same spin–orbit shift, from two-component X2C with Boettger's screening, in a split-valence basis, with 30% exact and 70% non-collinear Slater exchange, whose spin part is scaled where a transition metal's spin would otherwise change. In tests that scaling itself lowered a state by up to 0.14 eV (2% of an ionisation energy), and which states had it isn't recorded. The shift can also miss much of a degenerate level's lowering, which matters most in small radicals of heavy metals. Adiabatic values and thresholds are for 0 K, with the same unscaled zero-point energies. Vertical ones have none. An affinity is positive where the anion lies below the neutral.", "neutrals_whose_search_was_refined_in_PBE0-D3(BJ)_in_dft": ["HfCl3(NMe2)", "HfCl2(NMe2)", "HfCl3", "NMe2"]}, "checks_against_measurements": ["On 24 measured vertical ionisation energies of transition metals' compounds (d⁰ and d¹⁰ halides and oxides, metallocenes and two carbonyls), ωB97M-V is off by a mean of 0.22 eV (2.3%), which passes the limit of 5% that was set beforehand, as do its trends. It had no case like this one, so this counts as unchecked.", "On 23 measured adiabatic ionisation energies of transition metals' compounds (small oxides, carbonyls, Cp compounds and three monofluorides), ωB97M-V is off by a mean of 0.22 eV (2.9%), which passes the limit of 5% that was set beforehand, as do its trends. It had no case like this one, so this counts as unchecked.", "On 36 measured adiabatic electron affinities of transition metals' compounds (mostly oxides and carbonyls, with only two halides), ωB97M-V is off by a mean of 0.20 eV (9.8%), which passes the limit of 12% that was set beforehand, as do its trends. It had no case like this one, so this counts as unchecked.", "On 14 measured vertical detachment energies (two thirds of them of metal halides' closed-shell anions), ωB97M-V is off by a mean of 0.13 eV (2.7%), but that is too few to judge. It gave no value for 1 more. Its mean signed error is -2.0%, and its largest is 0.22 eV. Its differences between related molecules are 17% off, and 5 of the 5 that are clearly not zero have the right sign. The other methods' mean errors are PBE0-D3(BJ) 11.1% on 14, r²SCAN-D4 15.0% on 14, B2GP-PLYP-D3(BJ) 5.4% on 14, CCSD(T) 1.2% on 14.", "On 16 measured thresholds of dissociative ionisation (of halomethanes, three hydrides and three carbonyls), ωB97M-V is off by a mean of 0.25 eV (2.1%), which passes the limit of 3% that was set beforehand, as do its trends. It had no case like this one, so this counts as unchecked.", "Vertical affinities and the other thresholds have no check of their own."], "check_of_the_search": "120 of these molecules, of up to 25 atoms, were drawn at random and calculated again from other starts, with twice the search. Of 63 main-group ones, 59 kept their ionisation energies and adiabatic affinity within 0.05 eV (about 0.5% of an ionisation energy), and in 1 a value changed by over 0.2 eV or only one search found the ion. Of 57 with a transition metal, 54 kept their ionisation energies and adiabatic affinity within 0.05 eV (about 0.5% of an ionisation energy), and in none a value changed by over 0.2 eV or only one search found the ion.", "check_in_a_second_code": "Psi4 1.11 repeated ωB97M-V's single points for 56 small molecules drawn at random, from its own first guess and with no search for the electronic state. Of 99 adiabatic ionisation energies and affinities, 88 agree within 0.02 eV (about 0.2% of an ionisation energy, or 1% of an affinity), and 9 differ by over 0.1 eV. In 8 of those Psi4's total energies are the higher, as they would be if it stopped in a higher state. The median difference is 0.3 meV. ", "ionisation": {"vertical_ionisation_energy": {"eV": {"ωB97M-V": 9.14, "PBE0-D3(BJ)": 8.97, "r²SCAN-D4": 8.84, "B2GP-PLYP-D3(BJ)": 9.17, "CCSD(T)": 9.28}, "agreement": "They agree on its sign, and span 0.44 eV (5% of ωB97M-V's).", "of_which_eV": {"spin–orbit": 0.0}}, "adiabatic_ionisation_energy": {"eV": {"ωB97M-V": 8.55, "PBE0-D3(BJ)": 8.41, "r²SCAN-D4": 8.34, "B2GP-PLYP-D3(BJ)": 8.58, "CCSD(T)": 8.66}, "agreement": "They agree on its sign, and span 0.32 eV (4% of ωB97M-V's).", "of_which_eV": {"zero-point": -0.05, "spin–orbit": 0.01}}, "the_ion's_relaxation_from_the_neutral's_structure_in_ωB97M-V_eV": -0.55, "the_orbital_that_is_emptied_in_ωB97M-V": {"percent_on": {"N 2p": 63, "H 1s": 16, "Hf 5d": 8, "Cl 3p": 6, "C 2p": 4}, "rms_radius_Å": 1.7, "without_that_electron_it_is_a": "doublet"}}, "attachment": {"adiabatic_electron_affinity": {"eV": {"ωB97M-V": 0.6, "PBE0-D3(BJ)": 0.6, "r²SCAN-D4": 0.62, "B2GP-PLYP-D3(BJ)": 0.5, "CCSD(T)": 0.57}, "agreement": "They agree on its sign, and span 0.12 eV (20% of ωB97M-V's).", "of_which_eV": {"zero-point": 0.05, "spin–orbit": -0.02}}, "anion's_vertical_detachment_energy": {"eV": {"ωB97M-V": 1.65, "PBE0-D3(BJ)": 1.65, "r²SCAN-D4": 1.68, "B2GP-PLYP-D3(BJ)": 1.54, "CCSD(T)": 1.57}, "agreement": "They agree on its sign, and span 0.14 eV (8% of ωB97M-V's).", "of_which_eV": {"spin–orbit": 0.01}}, "the_extra_electron's_orbital_in_the_relaxed_anion_in_ωB97M-V": {"percent_on": {"Hf 5d": 63, "Hf 6s": 19, "Cl 3p": 8, "beyond the free atoms' filled and partly filled shells": 8}, "rms_radius_Å": 1.8, "without_that_electron_it_is_a": "singlet"}, "notes": ["At the neutral's structure, HfCl3(NMe2)⁻ isn't bound in these calculations, so no vertical affinity is given.", "With its dipole of 3.3 D in ωB97M-V, the neutral may hold an electron very weakly at its own structure, farther out than these bases reach."]}, "breaking": {"a_threshold_is": "The least energy that an electron has to bring, for two parts at rest in their lowest forms. An ion can appear later than that, since no barrier or rate of breaking is calculated, and attachment happens only at the molecule's resonances, which aren't calculated either. A negative threshold means that the step gives out energy. To break a bond into neutrals or an ion pair, an electron usually has to excite the molecule first, which can take several eV more than the energy given. Only the breaks that are listed were calculated, and another, such as one within a ligand or the loss of H2 or HX, may need less.", "breaks": [{"parts": [{"species": "HfCl2(NMe2)", "name": "dichloro(dimethylamido)hafnium", "spins": {"HfCl2(NMe2)": "doublet", "HfCl2(NMe2)⁺": "singlet", "HfCl2(NMe2)⁻": "singlet"}, "in_ωB97M-V_eV": {"adiabatic ionisation energy": 6.8, "adiabatic electron affinity": 0.85}}, {"species": "Cl", "name": "chlorine atom", "spins": {"Cl": "doublet", "Cl⁺": "triplet", "Cl⁻": "singlet"}, "in_ωB97M-V_eV": {"adiabatic ionisation energy": 12.99, "adiabatic electron affinity": 3.59}}], "thresholds": [{"bond dissociation energy at 0 K": "HfCl3(NMe2) → HfCl2(NMe2) + Cl", "eV": {"ωB97M-V": 5.31, "PBE0-D3(BJ)": 5.24, "r²SCAN-D4": 5.29, "B2GP-PLYP-D3(BJ)": 5.33, "CCSD(T)": 5.27}, "agreement": "They agree on its sign, and span 0.09 eV (2% of ωB97M-V's).", "of_which_eV": {"zero-point": -0.04, "spin–orbit": -0.03}}, {"dissociative ionisation": "e⁻ + HfCl3(NMe2) → HfCl2(NMe2)⁺ + Cl + 2 e⁻", "eV": {"ωB97M-V": 12.12, "PBE0-D3(BJ)": 12.03, "r²SCAN-D4": 12.12, "B2GP-PLYP-D3(BJ)": 12.09, "CCSD(T)": 12.08}, "agreement": "They agree on its sign, and span 0.09 eV (1% of ωB97M-V's).", "of_which_eV": {"zero-point": -0.02, "spin–orbit": -0.04}, "dissociation_energy_of_HfCl3(NMe2)⁺_into_these_in_ωB97M-V_eV": 3.57}, {"dissociative ionisation": "e⁻ + HfCl3(NMe2) → HfCl2(NMe2) + Cl⁺ + 2 e⁻", "eV": {"ωB97M-V": 18.3, "PBE0-D3(BJ)": 18.21, "r²SCAN-D4": 18.31, "B2GP-PLYP-D3(BJ)": 18.22, "CCSD(T)": 18.17}, "agreement": "They agree on its sign, and span 0.14 eV (1% of ωB97M-V's).", "of_which_eV": {"zero-point": -0.04, "spin–orbit": 0.0}, "dissociation_energy_of_HfCl3(NMe2)⁺_into_these_in_ωB97M-V_eV": 9.76}, {"dissociative attachment": "e⁻ + HfCl3(NMe2) → HfCl2(NMe2)⁻ + Cl", "eV": {"ωB97M-V": 4.47, "PBE0-D3(BJ)": 4.52, "r²SCAN-D4": 4.65, "B2GP-PLYP-D3(BJ)": 4.49, "CCSD(T)": 4.3}, "agreement": "They agree on its sign, and span 0.35 eV (8% of ωB97M-V's).", "of_which_eV": {"zero-point": -0.08, "spin–orbit": -0.03}, "dissociation_energy_of_HfCl3(NMe2)⁻_into_these_in_ωB97M-V_eV": 5.07}, {"dissociative attachment": "e⁻ + HfCl3(NMe2) → HfCl2(NMe2) + Cl⁻", "eV": {"ωB97M-V": 1.73, "PBE0-D3(BJ)": 1.72, "r²SCAN-D4": 1.72, "B2GP-PLYP-D3(BJ)": 1.82, "CCSD(T)": 1.75}, "agreement": "They agree on its sign, and span 0.10 eV (6% of ωB97M-V's).", "of_which_eV": {"zero-point": -0.04, "spin–orbit": 0.01}, "dissociation_energy_of_HfCl3(NMe2)⁻_into_these_in_ωB97M-V_eV": 2.33}, {"ion pair": "e⁻ + HfCl3(NMe2) → HfCl2(NMe2)⁺ + Cl⁻ + e⁻", "eV": {"ωB97M-V": 8.53, "PBE0-D3(BJ)": 8.51, "r²SCAN-D4": 8.55, "B2GP-PLYP-D3(BJ)": 8.58, "CCSD(T)": 8.56}, "agreement": "They agree on its sign, and span 0.07 eV (1% of ωB97M-V's).", "of_which_eV": {"zero-point": -0.02, "spin–orbit": 0.0}}]}, {"parts": [{"species": "HfCl3", "name": "hafnium trichloride", "spins": {"HfCl3": "doublet", "HfCl3⁺": "singlet", "HfCl3⁻": "singlet"}, "in_ωB97M-V_eV": {"adiabatic ionisation energy": 7.78, "adiabatic electron affinity": 1.34}}, {"species": "NMe2", "name": "dimethylaminyl radical", "spins": {"NMe2": "doublet", "NMe2⁺": "singlet", "NMe2⁻": "singlet"}, "in_ωB97M-V_eV": {"adiabatic ionisation energy, to NMe2⁺ (rearranged)": 5.76, "adiabatic electron affinity": 0.47}, "notes": ["NMe2⁺ has 1 stretched or broken C–H bond (1.97 Å) and 1 new N–H contact at a bonding distance (1.02 Å).", "In the search's def2-SVP, the lowest form with the neutral's bonds is a triplet 3.2 eV higher, which may not be a minimum."]}], "thresholds": [{"bond dissociation energy at 0 K": "HfCl3(NMe2) → HfCl3 + NMe2", "eV": {"ωB97M-V": 4.21, "PBE0-D3(BJ)": 4.1, "r²SCAN-D4": 4.02, "B2GP-PLYP-D3(BJ)": 4.33, "CCSD(T)": 4.28}, "agreement": "They agree on its sign, and span 0.31 eV (7% of ωB97M-V's).", "of_which_eV": {"zero-point": -0.13, "spin–orbit": 0.05}}, {"dissociative ionisation": "e⁻ + HfCl3(NMe2) → HfCl3⁺ + NMe2 + 2 e⁻", "eV": {"ωB97M-V": 11.99, "PBE0-D3(BJ)": 11.85, "r²SCAN-D4": 11.8, "B2GP-PLYP-D3(BJ)": 12.09, "CCSD(T)": 12.08}, "agreement": "They agree on its sign, and span 0.29 eV (2% of ωB97M-V's).", "of_which_eV": {"zero-point": -0.12, "spin–orbit": 0.03}, "dissociation_energy_of_HfCl3(NMe2)⁺_into_these_in_ωB97M-V_eV": 3.44}, {"dissociative ionisation": "e⁻ + HfCl3(NMe2) → HfCl3 + NMe2⁺ (rearranged) + 2 e⁻", "eV": {"ωB97M-V": 9.96, "PBE0-D3(BJ)": 9.99, "r²SCAN-D4": 10.02, "B2GP-PLYP-D3(BJ)": 10.06, "CCSD(T)": 10.01}, "agreement": "They agree on its sign, and span 0.10 eV (1% of ωB97M-V's).", "of_which_eV": {"zero-point": 0.02, "spin–orbit": 0.05}, "dissociation_energy_of_HfCl3(NMe2)⁺_into_these_in_ωB97M-V_eV": 1.42}, {"dissociative attachment": "e⁻ + HfCl3(NMe2) → HfCl3⁻ + NMe2", "eV": {"ωB97M-V": 2.87, "PBE0-D3(BJ)": 2.9, "r²SCAN-D4": 2.92, "B2GP-PLYP-D3(BJ)": 3.0, "CCSD(T)": 2.83}, "agreement": "They agree on its sign, and span 0.17 eV (6% of ωB97M-V's).", "of_which_eV": {"zero-point": -0.15, "spin–orbit": 0.04}, "dissociation_energy_of_HfCl3(NMe2)⁻_into_these_in_ωB97M-V_eV": 3.47}, {"dissociative attachment": "e⁻ + HfCl3(NMe2) → HfCl3 + NMe2⁻", "eV": {"ωB97M-V": 3.74, "PBE0-D3(BJ)": 3.7, "r²SCAN-D4": 3.62, "B2GP-PLYP-D3(BJ)": 3.87, "CCSD(T)": 3.76}, "agreement": "They agree on its sign, and span 0.25 eV (7% of ωB97M-V's).", "of_which_eV": {"zero-point": -0.21, "spin–orbit": 0.05}, "dissociation_energy_of_HfCl3(NMe2)⁻_into_these_in_ωB97M-V_eV": 4.35}, {"ion pair": "e⁻ + HfCl3(NMe2) → HfCl3⁻ + NMe2⁺ (rearranged) + e⁻", "eV": {"ωB97M-V": 8.63, "PBE0-D3(BJ)": 8.79, "r²SCAN-D4": 8.91, "B2GP-PLYP-D3(BJ)": 8.73, "CCSD(T)": 8.56}, "agreement": "They agree on its sign, and span 0.35 eV (4% of ωB97M-V's).", "of_which_eV": {"zero-point": 0.0, "spin–orbit": 0.04}}]}], "notes": ["In ωB97M-V the lowest dissociative ionisation here is e⁻ + HfCl3(NMe2) → HfCl3 + NMe2⁺ (rearranged) + 2 e⁻, at 9.96 eV. It's the lowest in the other methods too.", "Of the thresholds given, the lowest whose ion keeps its own bonds is e⁻ + HfCl3(NMe2) → HfCl3⁺ + NMe2 + 2 e⁻, at 11.99 eV.", "In ωB97M-V the lowest dissociative attachment here is e⁻ + HfCl3(NMe2) → HfCl2(NMe2) + Cl⁻, at 1.73 eV. It's the lowest in the other methods too."]}, "structures": [{"species": "HfCl3(NMe2)", "spin": "singlet", "in_ωB97X-D3(BJ)": {"parts": [{"part": "Hf", "count": 1, "Hirshfeld_charge_e": 0.66}, {"part": "Cl", "count": 2, "distances_Å": {"Hf–Cl": 2.349}, "Hirshfeld_charge_e": -0.21}, {"part": "Cl", "count": 1, "distances_Å": {"Hf–Cl": 2.337}, "Hirshfeld_charge_e": -0.19}, {"part": "NMe2", "count": 1, "distances_Å": {"Hf–N": 1.976}, "Hirshfeld_charge_e": -0.04}], "angles_degrees": {"Cl–Hf–Cl": [110, 112], "Cl–Hf–N": [107, 108]}, "zero_point_energy_eV": 2.335, "atoms_Å": "Hf 0.000 0.000 0.000; Cl -1.335 0.477 -1.874; Cl -0.315 1.652 1.641; Cl 2.250 -0.277 -0.565; C -0.015 -3.012 0.991; N -0.623 -1.718 0.752; C -2.026 -1.626 1.140; H 1.038 -3.001 0.673; H -0.538 -3.806 0.427; H -0.050 -3.275 2.063; H -2.426 -0.616 0.928; H -2.159 -1.802 2.222; H -2.650 -2.342 0.576"}}, {"species": "HfCl3(NMe2)⁺", "spin": "doublet", "⟨S²⟩_in_ωB97M-V": 0.75, "starts_relaxed": {"by the learned potential": 20, "by DFT": 2}, "in_ωB97X-D3(BJ)": {"parts": [{"part": "Hf", "count": 1, "Hirshfeld_charge_e": 0.78, "Hirshfeld_spin": 0.03}, {"part": "Cl", "count": 3, "distances_Å": {"Hf–Cl": 2.289}, "Hirshfeld_charge_e": -0.1, "Hirshfeld_spin": 0.01}, {"part": "NMe2", "count": 1, "distances_Å": {"Hf–N": 2.199}, "Hirshfeld_charge_e": 0.51, "Hirshfeld_spin": 0.94}], "angles_degrees": {"Cl–Hf–Cl": [114, 115], "Cl–Hf–N": [102, 105]}, "zero_point_energy_eV": 2.286, "atoms_Å": "Hf 0.000 0.000 0.000; Cl 1.746 -0.683 -1.312; Cl -0.252 2.269 0.182; Cl -0.225 -1.170 1.955; C -2.766 0.138 -1.730; N -1.744 -0.693 -1.146; C -1.877 -2.117 -1.342; H -2.586 0.184 -2.823; H -3.762 -0.313 -1.584; H -2.731 1.157 -1.323; H -2.707 -2.480 -0.705; H -0.957 -2.648 -1.059; H -2.139 -2.339 -2.391"}}, {"species": "HfCl3(NMe2)⁻", "spin": "doublet", "⟨S²⟩_in_ωB97M-V": 0.75, "starts_relaxed": {"by the learned potential": 20, "by DFT": 3}, "in_ωB97X-D3(BJ)": {"parts": [{"part": "Hf", "count": 1, "Hirshfeld_charge_e": 0.37, "Hirshfeld_spin": 0.8}, {"part": "Cl", "count": 3, "distances_Å": {"Hf–Cl": 2.449}, "Hirshfeld_charge_e": -0.36, "Hirshfeld_spin": 0.04}, {"part": "NMe2", "count": 1, "distances_Å": {"Hf–N": 2.039}, "Hirshfeld_charge_e": -0.3, "Hirshfeld_spin": 0.08}], "angles_degrees": {"Cl–Hf–Cl": [97, 98, 140], "Cl–Hf–N": [97, 136]}, "zero_point_energy_eV": 2.285, "atoms_Å": "Hf 0.000 0.000 0.000; Cl 1.656 -0.431 -1.752; Cl 0.956 2.077 0.849; Cl -0.745 -0.905 2.151; C -2.797 0.086 -1.685; N -1.650 -0.522 -1.079; C -1.592 -1.957 -1.237; H -2.838 -0.093 -2.782; H -3.752 -0.297 -1.259; H -2.774 1.176 -1.525; H -2.455 -2.476 -0.770; H -0.684 -2.365 -0.740; H -1.524 -2.268 -2.301"}}], "run_times": ["ωB97X-D3(BJ) relaxations of a neutral species, with its vibrations, and its single points in four functionals and with spin–orbit coupling, and its ions at that structure, its Hartree–Fock orbitals and its dipole in small fields, in PySCF, 2 runs (12 to 13 atoms): 749 to 1,199 s each on 8 vCPUs (AMD EPYC, Intel Xeon).", "CCSD(T) in a quadruple-zeta basis, in PySCF, 5 runs (13 atoms): 1,076 to 10,581 s each on 32 vCPUs (AMD EPYC, Intel Xeon).", "search over the ions' shapes, conformers and spins, with the learned potential OrbMol-v2, 4 runs (4 to 13 atoms): 16 to 78 s each on 4 vCPUs (AMD EPYC).", "ωB97X-D3(BJ) relaxations of a cation, with its vibrations, and its single points in four functionals and with spin–orbit coupling, in PySCF, 2 runs (12 to 13 atoms): 753 to 972 s each on 8 vCPUs (AMD EPYC, Intel Xeon).", "ωB97X-D3(BJ) relaxations of an anion, with its vibrations, and its single points in four functionals and with spin–orbit coupling, in PySCF, 2 runs (12 to 13 atoms): 1,538 to 2,018 s each on 8 vCPUs (AMD EPYC, Intel Xeon).", "CCSD(T) in a quadruple-zeta basis, in PySCF, 12 runs (4 to 12 atoms): 78 to 6,350 s each on 16 vCPUs (AMD EPYC, Intel Xeon).", "ωB97X-D3(BJ) relaxations of a neutral species, with its vibrations, and its single points in four functionals and with spin–orbit coupling, and its ions at that structure, its Hartree–Fock orbitals and its dipole in small fields, in PySCF, 3 runs (1 to 9 atoms): 20 to 545 s each on 4 vCPUs (AMD EPYC).", "CCSD(T) in a quadruple-zeta basis, in PySCF, 6 runs (1 to 9 atoms): 6 to 250 s each on 4 vCPUs (AMD EPYC, Intel Xeon).", "ωB97X-D3(BJ) relaxations of a cation, with its vibrations, and its single points in four functionals and with spin–orbit coupling, in PySCF, 3 runs (1 to 9 atoms): 14 to 374 s each on 4 vCPUs (AMD EPYC, Intel Xeon).", "ωB97X-D3(BJ) relaxations of an anion, with its vibrations, and its single points in four functionals and with spin–orbit coupling, in PySCF, 3 runs (1 to 9 atoms): 13 to 726 s each on 4 vCPUs (AMD EPYC)."]}